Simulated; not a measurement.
{"material": "amorphous La₉₅Sc₅ oxynitride with 19% N", "nominal_atomic_percent": {"La": 40.09, "N": 10.98, "O": 46.82, "Sc": 2.11}, "how_its_cells_were_made": "The learned potential PET-MAD-S 1.6 cooled 6 melts of about 100 atoms (starting temperature 3800 to 3900 K) at 83 to 750 K/ps, with its pressure corrected to DFT's, to 45% of their starting temperature, and then to 300 K in a few ps. VASP, in r²SCAN+rVV10 without spin, then relaxed each glass's atoms and volume at 0 K. Springs kept the hot anions from pairing. So fast a quench leaves more disorder than a real glass has, and the composition may really crystallise or unmix.", "cells": 6, "density": {"method": "The volume that VASP's r²SCAN+rVV10 gave after the learned potential's quench.", "known_error": "It was 4% from the measured density (root mean square) in 45 oxide glasses and dense films.", "g_per_cm3": 5.97}, "thermal_conductivity": {"method": "Calculated by the harmonic theory of Allen and Feldman, in r²SCAN+rVV10 without spin, by our plane-wave PAW DFT code. That relaxed each cell's atoms again at its volume, to 0.003 eV/Å, and found its force constants by perturbation theory, at 500 eV and Γ. They were interpolated to 4×4×4 wavevectors, with the long-ranged forces of the Born charges. A mode's diffusivity sums its couplings to the others by the heat flux, and we gave that sum's delta function a Gaussian's standard deviation of 0.74 to 0.78 meV, which is four spacings of the lower half of the modes. The modes have Bose–Einstein statistics, and the structure is frozen at every temperature. Anharmonicity, the long free paths of sound waves, any electrons' heat and a film's interfaces are left out.", "known_error": "It usually reads low, and it failed its check on films. For about 55 bulk oxide glasses at room temperature, it gave a median 0.8 of the measured value, and 0.65 to 1.1 for eight in ten. About a quarter of those were measured as diffusivities, which we multiplied by our own heat capacities. For 19 oxide and nitride films the median was 0.8 too, but that range was 0.5 to 1.6, and it predicted the changes between one laboratory's films no better than assuming none. In–Zn and In–Ga–Zn oxides read 0.45 to 0.75, and no oxide of Hf or Zr could be checked. Other temperatures are nearly unchecked, and the cold values can be much lower still, as Si₃N₄'s was at 100 K.", "numerical_tests": "In tests on three to fourteen oxide cells each, other k-points, a higher cutoff or HSE06 moved the value at 300 K by under 2%. Twice the atoms moved Al₂O₃'s by 2%, and SiO₂'s by −1 ± 8%. VASP's force constants, with our own sum, agreed within 3% in two cells.", "cautions": ["Some of these results are doubtful; see the notes after them."], "at_300_k_w_per_m_k": 0.691, "its_standard_error_over_the_cells": 0.009, "by_cell_at_300_k_w_per_m_k": {"1": 0.672, "2": 0.682, "3": 0.674, "4": 0.721, "5": 0.719, "6": 0.681}, "thermal_diffusivity_at_300_k_mm2_per_s": 0.352, "by_temperature_w_per_m_k": {"100 K": 0.422, "150 K": 0.541, "200 K": 0.615, "250 K": 0.661, "300 K": 0.691, "400 K": 0.726, "500 K": 0.744, "600 K": 0.754}, "notes_on_the_results": {"cautions": ["In cell 4, the Bragg reflections are near or over our limit for a glass, so there may be some crystalline order.", "In cell 5, some interpolated modes away from Γ are imaginary, and are left out."]}}, "minimum_thermal_conductivity": {"method": "Cahill and Pohl's formula, for comparison, with the speeds of sound from Voigt's averages of VASP's r²SCAN+rVV10 elastic constants. For those a learned potential proposed how the ions follow a strain.", "known_error": "For about 75 oxides and nitrides, the value at 300 K was a median 1.0 times the measured one, and 0.7 to 1.6 for eight in ten. Such cells' Young's moduli average about a fifth under the measured ones, so the speeds are probably a tenth low.", "longitudinal_and_transverse_speeds_km_per_s": [4.25, 2.14], "at_300_k_w_per_m_k": 0.64, "at_high_temperature_w_per_m_k": 0.69}, "thermodynamics": {"method": "Our harmonic sums over the same r²SCAN+rVV10 modes of our DFT code, at constant volume.", "known_error": "They weren't checked against measurements. They leave out anharmonicity, expansion, the glass transition and the configurational entropy.", "heat_capacity_j_per_g_k": {"100 K": 0.176, "150 K": 0.242, "200 K": 0.284, "250 K": 0.311, "300 K": 0.329, "400 K": 0.349, "500 K": 0.359, "600 K": 0.365}, "vibrational_entropy_at_300_k_j_per_k_and_mole_of_atoms": 27.5, "zero_point_energy_mev_per_atom": 46.8}, "vibrations": {"method": "Our sums over the same harmonic r²SCAN+rVV10 modes and Allen–Feldman diffusivities of our DFT code, with the cells pooled. A participation ratio is 1 where all atoms share a mode's energy equally.", "known_error": "They weren't checked against measurements. In four cells of various glasses, VASP's wavenumbers agreed within about 5 cm⁻¹ (root mean square). So small a cell describes the lowest band poorly, and overstates a localised mode's participation ratio.", "columns": ["per cent of the modes", "their mean diffusivity in mm²/s", "per cent of the conductivity at 300 K", "their mean participation ratio at Γ", "per cent of the infrared intensity at Γ, by the Born charges of every cell"], "by_wavenumber_per_cm": {"0 to 50": [4.0, 0.699, 9.2, 0.24, 0.4], "50 to 100": [13.4, 0.477, 20.7, 0.29, 1.5], "100 to 150": [14.0, 0.411, 18.4, 0.32, 4.0], "150 to 200": [11.7, 0.3, 10.9, 0.39, 10.9], "200 to 250": [10.9, 0.264, 8.6, 0.38, 24.0], "250 to 300": [11.6, 0.303, 10.0, 0.35, 23.0], "300 to 350": [10.9, 0.294, 8.6, 0.33, 17.5], "350 to 400": [7.3, 0.233, 4.3, 0.28, 8.4], "400 to 450": [2.6, 0.185, 1.1, 0.24, 2.8], "450 to 500": [4.7, 0.331, 3.4, 0.31, 2.6], "500 to 550": [4.8, 0.335, 3.2, 0.26, 2.4], "550 to 600": [3.0, 0.266, 1.5, 0.17, 1.8], "600 to 650": [0.9, 0.099, 0.1, 0.06, 0.6], "650 to 700": [0.2, 0.04, 0.0, 0.03, 0.1], "700 to 750": [0.1, 0.029, 0.0, 0.02, 0.1]}}, "dielectric_response": {"method": "Perturbation theory in r²SCAN+rVV10 by our DFT code, on a shifted 2×2×2 mesh, with the ions' part from the harmonic modes at Γ. One soft mode can dominate that part in a cell, so these are medians over every cell.", "known_error": "These weren't themselves checked against measurements. In 356 oxide cells both constants were a median 2% above those of a method in VASP, whose static constant erred by about 25% against measured oxides. That one was 1.6 to 1.8 times too high for five of nine films with much La or Zr, and only 0.4 to 0.6 of the four highest measured constants, those of Nb₂O₅, SrTa₂O₆, LaLuO₃ and a bismuth borate.", "electronic_dielectric_constant": 4.88, "static_dielectric_constant": 28.8, "mean_born_charges_e": {"La": 3.96, "N": -3.39, "O": -2.73, "Sc": 3.11}}, "notes_on_the_results": {"remarks": ["2 of the 6 melts showed Bragg peaks at first, and ended amorphous only when cooled again, faster."]}, "run_times": ["r²SCAN+rVV10 relaxation, perturbation theory with a field and Allen–Feldman sums in our DFT code, 6 runs (97 to 102 atoms): 683 to 954 s each on 16 vCPUs (AMD EPYC)."]}